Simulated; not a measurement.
{"formula": "U2Ir2Sn", "space_group": "P4/mbm", "property": "Bader charges", "method": {"name": "r²SCAN, with Bader's analysis of the density", "program": "our DFT code", "known_error": "In our tests on over 100 crystals, our DFT code's and VASP's mean charges of an element differed by 0.01 e in the median, and by about 0.3 e at most, in perchlorates, where our DFT code's match a calculation with all the electrons."}, "notes": ["A Bader charge is not an oxidation state: in a salt it's usually smaller, and in an alloy it also counts how the atoms share the space.", "Our own script averages the atoms' charges, and gives any maximum of the density on a bond between two like atoms of a non-metal or metalloid to those atoms.", "Electrons between the atoms, as in an electride, count as an atom's unless the density has a maximum there.", "The values leave out spin–orbit coupling.", "The remaining notes are on the crystal's structure and ground state.", "A partly filled 5f shell has several states in r²SCAN, and a calculation can end in one that is up to 0.1 eV per atom above the lowest, with another gap and another ranking of the magnetic orders. In our tests, r²SCAN's volumes for metals with moments on uranium ran from 4% too small to 7% too large.", "DFT can miss strong correlation in the 5f bands of uranium, so the real states at the Fermi level may be quite different.", "r²SCAN can give a metal moments that are too large, or that the real one lacks, and can choose the wrong order."], "caution": "The crystal's structure or ground state is in some doubt; see the notes after the results.", "structure": {"cell": {"a": 7.654, "c": 3.615}, "sites": [["U", "4g", 0.1697, 0.6697, 0], ["Ir", "4h", 0.3649, 0.8649, 0.5], ["Sn", "2b", 0, 0, 0.5]], "relaxed_in": "r²SCAN", "starting_structure": "a calculated one from the Materials Project"}, "values": {"mean_charges_e": {"U": 1.5, "Ir": -1.44, "Sn": -0.13}, "mean_basin_volumes_Å3": {"U": 19.3, "Ir": 22.1, "Sn": 23.0}}, "ground_state": {"method": "r²SCAN", "program": "our DFT code", "energy_above_hull_meV_per_atom": 21, "magnetic_order": "antiferromagnetic"}, "notes_on_the_results": {"notes": ["The remaining notes are on the crystal's structure and ground state.", "The ground state's moments on uranium are the spins alone, without the orbital moments that spin–orbit coupling brings. The real moments on uranium, and their order, may be quite different, and in many such metals they vanish.", "In its magnetic order, a distortion shifts atoms by up to 0.01 Å, which is averaged out in the structure that is given."]}, "run_times": {"this_property": ["Our DFT code, r²SCAN single point with Bader charges (20 atoms, 256 k-points, spin-polarised): 2.4 min on 16 vCPUs (AMD EPYC)."]}}